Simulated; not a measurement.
{"formula": "HgCl", "space_group": "I4/mmm", "property": "relaxed structure and ground state", "method": {"name": "PBEsol", "program": "VASP 6.6.1", "in_general": "The crystal is relaxed with density functional theory in VASP, a plane-wave PAW code, using PBEsol, a GGA functional, with spin. DFT starts from a learned potential's guess (PET-MAD or PET-OMat) where that lies near the starting structure, and from the starting structure too where the guess goes far. A few collinear magnetic orders are tried wherever a moment survives, and the relaxation keeps the starting symmetry unless such an order lowers it. All this is at 0 K, for perfectly ordered crystals, without zero-point energy, spin–orbit coupling, a Hubbard U or long-range dispersion forces. VASP gives the energies, forces and stresses, and our own optimiser moves the atoms and the cell, with the stress corrected for the finite cutoff."}, "structure": {"cell": {"a": 4.452, "c": 10.931}, "sites": [["Hg", "4e", 0, 0, 0.117], ["Cl", "4e", 0, 0, 0.3388]], "relaxed_in": "PBEsol", "starting_structure": "a measured one from the Crystallography Open Database", "before_relaxation": {"space_group": "I4/mmm", "cell": {"a": 4.479, "c": 10.905}, "sites": [["Hg", "4e", 0, 0, 0.119], ["Cl", "4e", 0, 0, 0.3356]]}}, "values": {"volume_Å3_per_atom": 27.09, "density_g_per_cm3": 7.24, "formation_energy_eV_per_atom": -0.575, "band_gap_eV": 2.46, "least_direct_gap_eV": 3.16, "magnetic_order": "none"}, "measured": ["Measured at an unlisted temperature: a = 4.479 Å and c = 10.905 Å (Calos et al., Zeitschrift für Kristallographie 187, 305, 1989; COD 9008395). The relaxed volume is 1.0% smaller. In the measured cell, the relaxed fractional coordinates put every atom within 0.04 Å of its measured place."], "notes_on_the_results": {"notes": ["Relaxed HgCl: space group I4/mmm, 4 atoms in the primitive cell, 27.09 Å³ per atom, 7.24 g/cm³", "Neighbours: Hg has 5 Cl (1 at 2.42 and 4 at 3.19 Å) and 1 Hg at 2.56 Å. Cl has 5 Hg (1 at 2.42 and 4 at 3.19 Å).", "The strongest bonds, judged by their lengths, form separate Hg₂Cl₂ groups, and the shortest contact between those is Hg–Cl at 3.19 Å.", "Formation energy: −0.575 eV per atom, from solid Hg (space group R-3m) and Cl₂ molecules.", "Magnetism: no moments survive from a start with parallel spins.", "Band gap (PBEsol): 2.46 eV, indirect, from the zone-boundary point k = (0.5, 0, 0.5) to a point near k = (0, 0, 0.7). The least direct gap is 3.16 eV, at a point near k = (0.02, 0.02, 0.79). Here k is in the reciprocal axes of the conventional cell."]}, "run_times": {"this_calculation": ["VASP, PBEsol single point (4 atoms, 75 k-points, spin-polarised, light settings): 16 s on 16 vCPUs (AMD EPYC).", "The learned potential PET-OMat, finite-difference Hessian to precondition DFT's relaxation, 2 runs (4 atoms): 9 to 10 s each on 4 vCPUs.", "VASP, PBEsol relaxation, 2 runs (4 atoms): 32 s (200 k-points, 3 steps) and 39 s (75 k-points, 4 steps) on 16 vCPUs (AMD EPYC).", "VASP, PBEsol single point with band energies (4 atoms, 75 k-points, bands at 113 k-points): 39 s on 16 vCPUs (Intel Xeon).", "Together these used 35 vCPU-minutes."]}}